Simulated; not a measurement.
{"film": "amorphous In–Ga–Zn oxide (In:Ga:Zn = 2:3:1)", "defect": "an oxygen vacancy", "method": "Plane-wave PAW DFT in VASP 6.6.1, with the potentials In_d, Ga_d_GW, Zn, O and H, at 450 eV, in a periodic amorphous cell of about 72 metal atoms, made self-consistent at the one k-point (¼, ¼, ¼). Each run begins with a rough one in PBEsol, which in a charged cell gives a BRMIX warning, as it starts from neutral atoms. Every run is a single point at a structure that r²SCAN relaxed in our DFT code, in a cell that a learned potential had quenched. A defect's structure is a minimum from a search about one site. It needn't be the lowest there, nor its charge the stable one. The cell has one defect for about 100 O, and a uniform background cancels any charge. Its O are matched to the perfect film's by the least movement, which also names any vacant site, and a distance from the defect is from the nearest of that site and its H. r²SCAN and LAK are meta-GGAs, and HSE06 is a screened hybrid. A quadrupole coupling, as NMR sees it, is C_Q = eQV_zz/h, where V_zz is the largest principal value in size of the electric field gradient at the nucleus, with the atoms at rest and no spin. η is that tensor's asymmetry, from 0 to 1, and near 1 the sign of C_Q means little. Q is 2.85783 for ²H, −25.58 for ¹⁷O, 772 for ¹¹⁵In, 107 for ⁷¹Ga and 122 for ⁶⁷Zn, in mb (Pyykkö, Mol. Phys. 116, 1328, 2018), the last good to 8%. The cores are frozen, so their polarisation is left out. The atoms described are any H, any hydroxyl's O, the nearest metal to any H on metal and, where electrons are trapped, the nearby metal or pair of metals whose spheres gain most s electrons in r²SCAN. Beside an H, those must also match the metals that hold the electrons in our DFT code. If that leaves no O or no metal, the most changed one is added, which is that within 4 Å whose 1s level the defect moves most, up or down. In, Ga and Zn count as bonded to O within 2.65, 2.35 and 2.5 Å, and to H within 2.45, 2.2 and 2.25, and H to O within 1.3.", "film's_making": "The film is modelled by 8 cubic, periodic and stoichiometric cells of 174 atoms, with no surface and no hydrogen of their own. A learned potential cooled each from a melt, at 10 K/ps from 1,900 to 700 K, at no pressure. r²SCAN relaxed the cells to zero pressure, though a cube keeps a shear stress of about 1 GPa, and aged them: it put a vacancy (neutral, and +2) or a proton at each O, or a hydride beside each metal atom, relaxed, undid that and relaxed again, and kept any form that was over 0.04 eV lower with no O–O or metal–metal bond. A wider search can still find lower ones. A sputtered or ALD film isn't made so, and its structure may differ.", "known_errors": "Against PySCF's r²SCAN with all electrons in 11 small molecules, the gradients at In, Ga and Zn were on average 10 to 12% too small with the usual potentials, and 2 to 4% with semicore ones, which free the next s and p shells. With either they were about 4% too small at O, and 3% too large at H. In four cells of amorphous InGaZnO₄, semicore potentials raised In's by 10%, Ga's by 9% and Zn's by 4%. No value here is corrected for that. In five defects' cells with the usual potentials, a cutoff of 600 eV or four k-points moved an element's in r²SCAN by under 1% on average. No larger cell was tried, and no second code has repeated a film.", "lab_check": "Against seven measured couplings of Zn, Ga and O in crystalline oxides and hydroxides, r²SCAN's median miss was 20%, which misses our bar of 15%, LAK's 20% and HSE06's 18%. r²SCAN's were 20 to 26% too small at three Ga, 43% at the one Zn, and up to 17% too large at three O. With semicore potentials, which we tried afterwards, its median miss was 18%. We found none at In or H, or in a film.", "series": "Quadrupole couplings: oxygen vacancies in amorphous In–Ga–Zn oxide (In:Ga:Zn = 2:3:1)", "cell": {"name": "cell 2, site 93", "atoms_with_no_defect": "In24 Ga36 Zn12 O102", "side_Å": 12.98, "film's_density_g/cm³": 5.81}, "charge": "0", "metals_about_the_vacant_site_in_the_perfect_film": "InGa2", "atoms_within_4_Å_of_the_defect_or_described_below,_by_their_numbers_in_this_cell,_xyz_in_Å": "the vacant site: 0.00 0.00 0.00; In 9: -0.47 1.29 -0.17; Ga 47: -0.15 -0.20 1.97; O 90: -0.12 0.36 -2.10; Ga 49: -0.87 -1.30 -1.94; O 110: -2.32 -1.20 -0.81; O 158: 1.21 -1.60 1.88; O 86: -1.82 0.94 1.98; O 130: -0.19 -2.81 -1.19; O 118: -2.43 1.83 -0.84; O 93: 1.11 0.89 2.84; O 98: 3.29 0.03 0.43; O 164: -0.22 3.19 1.03; Zn 66: -1.60 -3.08 0.21; O 138: 1.78 2.73 -1.23; Ga 26: 2.72 -0.50 2.13; In 17: 1.53 1.36 -2.85; Ga 40: -3.43 0.28 -0.91; Zn 61: 3.13 1.79 -0.12; O 171: 2.70 -2.49 -0.48; O 141: -1.01 -1.10 3.40; Zn 60: 1.18 2.73 2.34", "about_this_form": ["In r²SCAN this form's highest filled level lies 0.3 to 0.7 eV under the conduction edge. "], "nuclei": [{"nucleus": "¹⁷O of atom 138", "is": "the most changed O within 4 Å", "neighbours_(and_how_many_O_each_metal_has)": "Ga at 1.95 Å (5 O), Zn at 1.99 Å (4 O), In at 2.13 Å (6 O)", "from_the_defect_Å": 3.48, "in_the_perfect_film": "Zn at 2.00 Å (4 O), Ga at 2.05 Å (5 O), In at 2.15 Å (6 O), In at 2.32 Å (6 O)", "moved_from_there_Å": 0.17, "in_the_perfect_film_in_r²SCAN": {"C_Q_MHz": -2.93, "η": 0.24}, "C_Q_MHz": {"r²SCAN": -2.96, "LAK": -2.8, "HSE06": -3.14}, "η": {"r²SCAN": 0.29, "LAK": 0.3, "HSE06": 0.25}}, {"nucleus": "¹¹⁵In of atom 9", "is": "a metal with a share of the trapped electrons", "neighbours": "O at 2.14, 2.18, 2.26 and 2.56 Å; nearest metal Ga at 2.63 Å", "from_the_defect_Å": 1.39, "in_the_perfect_film": "O at 2.09, 2.10, 2.17, 2.22, 2.32 and 2.36 Å; nearest metal In at 3.09 Å", "moved_from_there_Å": 0.84, "s_electrons_gained_in_r²SCAN": 0.2, "in_the_perfect_film_in_r²SCAN": {"C_Q_MHz": 127, "η": 0.8}, "C_Q_MHz": {"r²SCAN": 339, "LAK": 340, "HSE06": 355}, "η": {"r²SCAN": 0.6, "LAK": 0.68, "HSE06": 0.65}}, {"nucleus": "⁷¹Ga of atom 47", "is": "a metal with a share of the trapped electrons", "neighbours": "O at 1.88, 1.89, 1.96 and 2.02 Å; nearest metal In at 2.63 Å", "from_the_defect_Å": 1.99, "in_the_perfect_film": "O at 1.85, 1.90, 1.92, 1.96 and 2.02 Å; nearest metal Ga at 2.90 Å", "moved_from_there_Å": 0.16, "s_electrons_gained_in_r²SCAN": 0.07, "in_the_perfect_film_in_r²SCAN": {"C_Q_MHz": -17.5, "η": 0.9}, "C_Q_MHz": {"r²SCAN": 10.8, "LAK": -12.0, "HSE06": 11.6}, "η": {"r²SCAN": 0.96, "LAK": 0.9, "HSE06": 0.94}}], "other_atoms_within_4_Å": {"columns": "the atom (and its neighbours), its distance from the defect in Å, C_Q in MHz in the perfect film in r²SCAN, the same here in r²SCAN, LAK and HSE06, and η here in r²SCAN", "rows": ["O 90 (In2Ga, was In3Ga) 2.13 -2.31 -4.21 -3.95 -4.51 0.96", "Ga 49 (4 O, was 5 O) 2.49 -15.9 -12.5 -12.6 -13.4 0.86", "O 110 (Ga2Zn) 2.74 4.96 4.54 4.28 4.76 0.67", "O 158 (Ga3) 2.75 5.16 5.28 4.97 5.51 0.36", "O 86 (In3Ga, was In2Ga) 2.85 4.98 4.63 4.23 4.78 0.30", "O 130 (Ga2Zn) 3.05 5.97 5.33 4.96 5.54 0.29", "O 118 (In2Ga) 3.15 4.89 5.46 5.01 5.73 0.26", "O 93 (Ga2Zn2) 3.18 -2.34 -2.35 -2.27 -2.39 0.66", "O 98 (Ga2Zn) 3.32 5.57 5.53 5.15 5.75 0.45", "O 164 (In3Zn) 3.36 1.44 1.03 0.96 1.18 0.38", "Zn 66 (4 O) 3.48 29.0 27.9 28.5 28.2 0.43", "Ga 26 (5 O) 3.49 -20.0 -20.8 -21.0 -21.5 0.40", "In 17 (6 O) 3.51 121 117 117 125 0.87", "Ga 40 (4 O) 3.56 10.7 7.4 7.5 7.9 0.65", "Zn 61 (4 O) 3.61 -23.8 -22.9 -23.1 -24.0 0.44", "O 171 (Ga3) 3.70 4.77 4.87 4.53 5.08 0.35", "O 141 (InGa2) 3.71 3.29 3.58 3.33 3.78 0.44", "Zn 60 (4 O) 3.79 15.4 17.3 17.8 17.7 0.41"]}, "run_times": ["r²SCAN ground state, with core levels and field gradients, in VASP, 2 runs (173 to 174 atoms): 697 to 1,585 s each on 16 vCPUs (AMD EPYC, Intel Xeon).", "LAK ground state, with core levels and field gradients, in VASP (173 atoms): 1,102 s on 16 vCPUs (AMD EPYC).", "HSE06 ground state, with core levels and field gradients, in VASP (173 atoms): 3,109 s on 16 vCPUs (Intel Xeon)."]}